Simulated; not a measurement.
{"formula": "NaLi2Fe(CO3)(PO4)", "space_group": "P2_1", "property": "effective masses", "method": {"name": "r²SCAN+U without spin–orbit coupling or phonons, as the bare bands' conductivity masses, averaged over each edge's carriers at 300 K", "program": "The DFT code and BoltzTraP2 26.3.1"}, "notes": ["A carrier's mass is the harmonic mean over directions.", "The distance to the next band is the least at one k-point, among the states within 0.1 eV of the edge.", "The masses are averaged over magnetic domains.", "The moments are held in their order, which a real crystal may have lost at 300 K. Another order, even of nearly the same energy, can halve or double a heavy mass.", "Values are capped at 50 mₑ. A heavier mass is only rough, and the interpolation's noise can make it far too light.", "These masses can depend strongly on the U, and with the same U two codes differed by a quarter in one of our tests. Real carriers in such a crystal may hop as small polarons, which are left out.", "The remaining notes are on the crystal's structure and ground state.", "In our tests on oxides, the gap in r²SCAN with a U missed measured ones by 0.5 eV on average, and was about as often too wide as too narrow.", "r²SCAN+U can choose the wrong magnetic order, or give one to a crystal that really has none."], "caution": "Some of these results are doubtful; see the notes after them.", "structure": {"cell": {"a": 5.044, "b": 6.482, "c": 8.533, "beta": 96.24}, "sites": [["Na", "2a", 0.2281, 0, 0.2681], ["Li", "2a", 0.2249, 0.4731, 0.2749], ["Li", "2a", 0.2999, 0.7459, 0.8984], ["Fe", "2a", 0.2868, 0.2275, 0.6658], ["C", "2a", 0.1691, 0.2367, 0.9575], ["P", "2a", 0.2302, 0.7353, 0.5927], ["O", "2a", -0.003, 0.2122, 0.8344], ["O", "2a", 0.0756, 0.2651, 0.4358], ["O", "2a", 0.0891, 0.26, 0.0938], ["O", "2a", 0.295, 0.5446, 0.6996], ["O", "2a", 0.3454, 0.7192, 0.4354], ["O", "2a", 0.3554, 0.9157, 0.6953], ["O", "2a", 0.4172, 0.2378, 0.9364]], "relaxed_in": "r²SCAN+U (U = 2.5 eV on Fe)", "starting_structure": "a calculated one from the Materials Project"}, "values": {"electron_mass_mₑ": "over 50", "electron_masses_by_direction_mₑ": {"at 4° from a": "over 50", "at 4° from the normal to the ab plane": "over 50", "along b": "over 50"}, "electron_density_of_states_mass_mₑ": 25, "effective_density_of_conduction_states_at_300_K_per_cm3": 3.1e+21, "distance_to_the_next_conduction_band_of_its_spin_eV": 0.0, "hole_mass_mₑ": 13, "hole_masses_by_direction_mₑ": {"along a": 4.2, "along b": "over 50", "normal to the ab plane": "over 50"}, "hole_density_of_states_mass_mₑ": 14, "effective_density_of_valence_states_at_300_K_per_cm3": 1.4e+21, "distance_to_the_next_valence_band_of_its_spin_eV": 0.01}, "ground_state": {"method": "r²SCAN+U", "program": "dft", "energy_above_hull_meV_per_atom": 33, "magnetic_order": "antiferromagnetic"}, "notes_on_the_results": {"notes": ["Electrons: 52 mₑ at 4° from a, 540 at 4° from the normal to the ab plane and 860 along b, with a harmonic mean of 130. Their density-of-states mass, with all bands and valleys, is 25.0 mₑ. At the edge's own wavevector, the next band of its spin lies 0.02 eV higher. Among the states within 0.1 eV of the edge, that vertical distance falls to zero.", "Holes: 4.22 mₑ along a, 14000 along b and 17000 normal to the ab plane, with a harmonic mean of 12.7. Their density-of-states mass, with all bands and valleys, is 14.5 mₑ. At the edge's own wavevector, the next band of its spin lies 0.01 eV lower. Among the states within 0.1 eV of the edge, that vertical distance is no smaller.", "The magnetic cell is twice as large as the crystal's primitive cell. That folds the bands, so the next band can be the same one, brought from another wavevector."], "on_the_method": {"known_error": "We have no test on magnets or on bands as narrow as its electrons' and holes', whose masses depend strongly on the functional and the U, and whose real carriers often hop as small polarons."}}, "run_times": {"this_property": ["r²SCAN+U single point with band energies, 5 runs (52 atoms, 72 k-points, spin-polarised): from 42 s (bands at 1 k-point) to 18 min (bands at 320 k-points) on 16 vCPUs, summing to 41 min.", "BoltzTraP2, band interpolation and Boltzmann transport (52 atoms, 12 bands, 175 irreducible k-points): 4 s on 4 vCPUs (AMD EPYC).", "Together these used 11 vCPU-hours."]}}